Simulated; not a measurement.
{"formula": "CuInO2", "space_group": "P6_3/mmc", "property": "spin–orbit splittings at the band edges", "method": {"name": "r²SCAN with spin–orbit coupling", "program": "dft", "known_error": "In our tests on 11 semiconductors with no atom heavier than tellurium, r²SCAN's split-off energies were typically 5% under the measured ones (in Carrier and Wei, arXiv:cond-mat/0403409), while its gaps are usually too narrow, and its spin splittings have had only one test against measurement (Sakano et al., arXiv:1205.3005)."}, "notes": ["The bands, and so the gap, were made self-consistent with spin–orbit coupling, with no atom moved.", "The crystal has an inversion, which with time reversal keeps every level twofold, so no band's spins are split.", "The remaining notes are on the crystal's structure and ground state.", "r²SCAN binds monovalent Cu in oxides too weakly against divalent Cu and the metal, by about 0.1 eV for each Cu atom in our test against measurement. So it makes Cu₂O unstable against CuO and Cu, though the real one is stable.", "r²SCAN puts Cu's and Ag's filled d levels too high, so such a compound's gap is typically 0.8 to 1.5 eV too narrow, and can close."], "structure": {"cell": {"a": 3.307, "c": 11.545}, "sites": [["Cu", "2c", "1/3", "2/3", 0.25], ["In", "2a", 0, 0, 0], ["O", "4f", "1/3", "2/3", 0.0916]], "relaxed_in": "r²SCAN", "starting_structure": "a calculated one from the Open Quantum Materials Database"}, "values": {"r²SCAN_gap_without_the_coupling_eV": 0.67, "r²SCAN_gap_with_the_coupling_eV": 0.66, "valence_top_at": "H", "conduction_bottom_at": "Γ", "valence_spin_splitting_meV": 0, "valence_spin_splitting_coefficient_α_eV_Å": 0, "conduction_spin_splitting_meV": 0, "conduction_spin_splitting_coefficient_α_eV_Å": 0}, "ground_state": {"method": "r²SCAN", "program": "dft", "energy_above_hull_meV_per_atom": 21, "magnetic_order": "none"}, "notes_on_the_results": {"notes": ["Without the coupling, neither edge is a threefold level that lies clear of the other bands, so no split-off energy is given."]}, "run_times": {"this_property": ["r²SCAN+SOC single point with band energies (8 atoms, 192 k-points, with a search for the band edges over many further k-points): 7 s on 16 vCPUs (AMD EPYC)."]}}